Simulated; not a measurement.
{"formula": "La2Ni4PdGa3", "space_group": "P-4m2", "property": "orbital make-up of the electronic states", "method": {"name": "r²SCAN, with Löwdin's projections of the states", "program": "our DFT code", "known_error": "In our tests on 61 crystals, our DFT code and VASP agreed within 0.05 eV on a centre and 1 point on a share nine times in ten, but another choice of orbitals often changes a share by 10 to 60% of itself, and typically moves a centre by 0.1 eV, or by 0.3 for an early metal's d and 0.7 for a metal's p."}, "notes": ["Our DFT code projects the states on free atoms' orbitals, made orthogonal by Löwdin's method, and our own script averages over energy, so counts and shares are approximate.", "A shell's centre is the mean energy of the middle 80% of its filled states, over all its element's atoms, and its marks are the means around their 10% and 90% points. Its count includes its share of the bonds, so a formally empty shell has one too.", "Energies are from the Fermi level, and states are counted down to −12 eV, or −17 for La 5d, Ga 4s and Ga 4p. A shell may have gaps between its marks, so its centre is a mean and needn't be a level. Weight in a distant band can pull a mark far out, and the centre too.", "Densities of states are of both spins, and are converged to about 5%, except beside narrow peaks and in dips. Those at the Fermi level are averaged over about 0.1 eV, so beside a steep edge they take in its tail.", "The rest of the states lies in shells that aren't named, such as most elements' outer s, or in no orbital, as between the atoms. Most metals' empty p shells aren't projected on, so their neighbours' counts and shares take in part of that weight.", "The d shell of La is wide enough to take in part of the neighbours' states, so its weight in the filled states and at the Fermi level can be too high.", "The f shell of La is empty in the free atom, so its count is mixed in from other states, and its weight in the filled states and at the Fermi level depends much on the projection."], "caution": "The crystal's structure or ground state is in some doubt; see the notes after the results.", "values": {"filled_shells": {"La 5d": {"electrons_per_atom": 2.2, "centre_eV": -2.61, "lower_mark_eV": -6.6, "upper_mark_eV": -0.4}, "La 4f": {"electrons_per_atom": 0.2, "centre_eV": -1.73, "lower_mark_eV": -4.1, "upper_mark_eV": -0.3}, "Ni 3d": {"electrons_per_atom": 8.9, "centre_eV": -1.83, "lower_mark_eV": -3.1, "upper_mark_eV": -0.9}, "Pd 4d": {"electrons_per_atom": 9.3, "centre_eV": -3.21, "lower_mark_eV": -4.2, "upper_mark_eV": -1.1}, "Ga 4s": {"electrons_per_atom": 1.3, "centre_eV": -6.74, "lower_mark_eV": -8.1, "upper_mark_eV": -2.5}, "Ga 4p": {"electrons_per_atom": 2.3, "centre_eV": -2.75, "lower_mark_eV": -5.9, "upper_mark_eV": -0.5}}, "states_at_the_fermi_level_per_eV_per_atom": 0.67, "mean_states_per_eV_per_atom_in_ranges_from_the_fermi_level": {"−1.5 to 0 eV": 1.14, "−0.3 to 0 eV": 0.64, "0 to 0.3 eV": 0.67, "0 to 1.5 eV": 0.62}, "shares_at_the_fermi_level_percent": {"Ni 3d": 37, "Ga 4p": 24, "La 5d": 20, "Pd 4d": 5, "Ga 4s": 3, "La 4f": 2, "the rest": 9}, "states_at_the_fermi_level_per_eV_per_atom_of_its_element": {"La 5d": 0.66, "La 4f": 0.084, "Ni 3d": 0.62, "Pd 4d": 0.32, "Ga 4s": 0.074, "Ga 4p": 0.54}}, "structure": {"cell": {"a": 4.11, "c": 10.242}, "sites": [["La", "2g", 0, 0.5, 0.2512], ["Ni", "1a", 0, 0, 0], ["Ni", "1b", 0.5, 0.5, 0], ["Ni", "2g", 0, 0.5, 0.6446], ["Pd", "1c", 0.5, 0.5, 0.5], ["Ga", "1d", 0, 0, 0.5], ["Ga", "2g", 0, 0.5, 0.8813]], "relaxed_in": "r²SCAN", "starting_structure": "a calculated one from the Alexandria database"}, "ground_state": {"method": "r²SCAN", "program": "our DFT code", "energy_above_hull_meV_per_atom": 69, "magnetic_order": "ferromagnetic", "kind_of_order_is_decided_in_this_method": false}, "notes_on_the_results": {"notes": ["Within 1.5 eV of the Fermi level the density of states, per eV and atom and averaged over about 0.1 eV, is highest (2.57) at the lower end of that range. Within 1.5 eV of the Fermi level it is lowest (0.46) at +1.40 eV.", "The remaining notes are on the crystal's structure and ground state.", "The magnetic order is undecided, since the lowest states are too close to rank with confidence. DFT often gives a metal weak moments that the real one lacks, so this one's may not be real."]}, "run_times": {"this_property": ["Our DFT code, r²SCAN single point with density of states (10 atoms, 324 k-points, 1,792-point k-mesh for the density of states, spin-polarised): 73 s on 16 vCPUs (AMD EPYC)."]}}